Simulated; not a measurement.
{"series": "Ions by the loss of Br from RuBrₙ, in the gas", "what_changes": "the number of Br ligands, n", "about": "These values are gathered from the members' own records, and the series may have further members that aren't given here. A pair of members is compared in the methods that have both. The methods disagree on it if two put it in opposite orders, each by more than any stated margin, and it's otherwise too close to tell if one is within that margin. Signs are counted likewise. A percentage is null where the mean size is within the margin. Agreement between methods doesn't show that they're right.", "quantities": [{"quantity": "the threshold at 0 K of dissociative attachment, with the electron on what is lost, in eV", "methods_and_checks": ["A threshold is the least energy that an electron has to bring for the parts at rest, with no barrier or resonance calculated, and a negative one means that the step gives out energy. Single points in PySCF, in a triple-zeta basis with diffuse functions (quadruple zeta for CCSD(T)), on ωB97X-D3(BJ) structures, with a shared spin–orbit shift and, unless the value is vertical, zero-point energy. A member may never have been made. Each ion has the lowest form that any start reached. Other isomers weren't searched for, and may lie lower. Thresholds of attachment aren't checked against measurements."], "members": [{"member": "e⁻ + RuBr → Ru + Br⁻", "note": "The spin–orbit shift, which is only rough for a transition metal's ions, is 0.17 eV for this value. One determinant may give only part of the spin–orbit lowering of the free Ru, so thresholds that produce it may be too high.", "ωB97M-V": 0.16, "PBE0-D3(BJ)": -0.02, "r²SCAN-D4": -0.02, "B2GP-PLYP-D3(BJ)": 0.0, "CCSD(T)": -0.08}, {"member": "e⁻ + RuBr2 → RuBr + Br⁻", "ωB97M-V": -0.14, "PBE0-D3(BJ)": 0.12, "r²SCAN-D4": 0.29, "B2GP-PLYP-D3(BJ)": 0.07, "CCSD(T)": 0.14}, {"member": "e⁻ + RuBr3 → RuBr2 + Br⁻", "ωB97M-V": -1.46, "PBE0-D3(BJ)": -1.22, "r²SCAN-D4": -0.94, "B2GP-PLYP-D3(BJ)": -1.13, "CCSD(T)": -1.31}, {"member": "e⁻ + RuBr4 → RuBr3 + Br⁻", "ωB97M-V": -1.35, "PBE0-D3(BJ)": -1.21, "r²SCAN-D4": -1.09, "B2GP-PLYP-D3(BJ)": -0.8, "CCSD(T)": -1.23}], "agreement": {"margin": 0.05, "all methods": {"on_each_member's_sign": {"agree": 2, "disagree": 2}, "on_each_pair's_order": {"agree": 4, "disagree": 2}}, "PBE0-D3(BJ) against ωB97M-V": {"on_each_member's_sign": {"agree": 2, "disagree": 1, "too_close_to_tell": 1}, "on_each_pair's_order": {"agree": 4, "disagree": 1, "too_close_to_tell": 1}, "mean_difference": 0.115, "mean_absolute_difference_as_percent_of_the_mean_size": 26.4, "mean_absolute_difference_in_changes_between_members_as_percent_of_their_mean_size": 23.4}, "r²SCAN-D4 against ωB97M-V": {"on_each_member's_sign": {"agree": 2, "disagree": 1, "too_close_to_tell": 1}, "on_each_pair's_order": {"agree": 4, "disagree": 2}, "mean_difference": 0.258, "mean_absolute_difference_as_percent_of_the_mean_size": 44.7, "mean_absolute_difference_in_changes_between_members_as_percent_of_their_mean_size": 37.4}, "B2GP-PLYP-D3(BJ) against ωB97M-V": {"on_each_member's_sign": {"agree": 2, "disagree": 1, "too_close_to_tell": 1}, "on_each_pair's_order": {"agree": 5, "disagree": 1}, "mean_difference": 0.233, "mean_absolute_difference_as_percent_of_the_mean_size": 40.2, "mean_absolute_difference_in_changes_between_members_as_percent_of_their_mean_size": 37.1}, "CCSD(T) against ωB97M-V": {"on_each_member's_sign": {"agree": 2, "disagree": 2}, "on_each_pair's_order": {"agree": 5, "disagree": 1}, "mean_difference": 0.0775, "mean_absolute_difference_as_percent_of_the_mean_size": 25.4, "mean_absolute_difference_in_changes_between_members_as_percent_of_their_mean_size": 26.2}}}, {"quantity": "the threshold at 0 K of dissociative ionisation, in eV", "methods_and_checks": ["A threshold is the least energy that an electron has to bring for the parts at rest, with no barrier or resonance calculated, and a negative one means that the step gives out energy. Single points in PySCF, in a triple-zeta basis with diffuse functions (quadruple zeta for CCSD(T)), on ωB97X-D3(BJ) structures, with a shared spin–orbit shift and, unless the value is vertical, zero-point energy. A member may never have been made. Each ion has the lowest form that any start reached. Other isomers weren't searched for, and may lie lower. The check that follows covers only the members that are marked as within it. On 16 measured thresholds of dissociative ionisation (of halomethanes, three hydrides and three carbonyls), ωB97M-V is off by a mean of 0.25 eV (2.1%), which passes the limit of 3% that was set beforehand, as do its trends."], "members": [{"member": "e⁻ + RuBr → Ru⁺ + Br + 2 e⁻", "note": "The spin–orbit shift, which is only rough for a transition metal's ions, is 0.13 eV for this value. One determinant may give only part of the spin–orbit lowering of the free Ru⁺, so thresholds that produce it may be too high.", "ωB97M-V": 10.27, "PBE0-D3(BJ)": 10.56, "r²SCAN-D4": 10.82, "B2GP-PLYP-D3(BJ)": 10.39, "CCSD(T)": 10.39}, {"member": "e⁻ + RuBr2 → RuBr⁺ + Br + 2 e⁻", "ωB97M-V": 11.33, "PBE0-D3(BJ)": 11.44, "r²SCAN-D4": 11.57, "B2GP-PLYP-D3(BJ)": 11.39, "CCSD(T)": 11.45}, {"member": "e⁻ + RuBr3 → RuBr2⁺ + Br + 2 e⁻", "note": "The methods disagree on the spin of RuBr2⁺: the sextet is lower in r²SCAN-D4, by up to 0.02 eV. The relaxed RuBr2⁺ is taken as the quartet in every method.", "ωB97M-V": 11.18, "PBE0-D3(BJ)": 11.29, "r²SCAN-D4": 11.42, "B2GP-PLYP-D3(BJ)": 11.31, "CCSD(T)": 11.29}, {"member": "e⁻ + RuBr4 → RuBr3⁺ + Br + 2 e⁻", "note": "The methods disagree on the spin of RuBr3⁺: the quintet is lower in PBE0-D3(BJ), by up to 0.02 eV. The relaxed RuBr3⁺ is taken as the triplet in every method.", "ωB97M-V": 11.18, "PBE0-D3(BJ)": 11.12, "r²SCAN-D4": 11.09, "B2GP-PLYP-D3(BJ)": 11.26, "CCSD(T)": 11.13}], "agreement": {"margin": 0.05, "all methods": {"on_each_member's_sign": {"agree": 4, "disagree": 0}, "on_each_pair's_order": {"agree": 5, "disagree": 0, "too_close_to_tell": 1}}, "PBE0-D3(BJ) against ωB97M-V": {"on_each_member's_sign": {"agree": 4, "disagree": 0}, "on_each_pair's_order": {"agree": 5, "disagree": 0, "too_close_to_tell": 1}, "mean_difference": 0.112, "mean_absolute_difference_as_percent_of_the_mean_size": 1.3, "mean_absolute_difference_in_changes_between_members_as_percent_of_their_mean_size": 33.0}, "r²SCAN-D4 against ωB97M-V": {"on_each_member's_sign": {"agree": 4, "disagree": 0}, "on_each_pair's_order": {"agree": 5, "disagree": 0, "too_close_to_tell": 1}, "mean_difference": 0.235, "mean_absolute_difference_as_percent_of_the_mean_size": 2.5, "mean_absolute_difference_in_changes_between_members_as_percent_of_their_mean_size": 60.4}, "B2GP-PLYP-D3(BJ) against ωB97M-V": {"on_each_member's_sign": {"agree": 4, "disagree": 0}, "on_each_pair's_order": {"agree": 5, "disagree": 0, "too_close_to_tell": 1}, "mean_difference": 0.0975, "mean_absolute_difference_as_percent_of_the_mean_size": 0.9, "mean_absolute_difference_in_changes_between_members_as_percent_of_their_mean_size": 7.9}, "CCSD(T) against ωB97M-V": {"on_each_member's_sign": {"agree": 4, "disagree": 0}, "on_each_pair's_order": {"agree": 5, "disagree": 0, "too_close_to_tell": 1}, "mean_difference": 0.075, "mean_absolute_difference_as_percent_of_the_mean_size": 0.9, "mean_absolute_difference_in_changes_between_members_as_percent_of_their_mean_size": 16.4}}}, {"quantity": "the threshold at 0 K of dissociative attachment, with the electron on what remains, in eV", "methods_and_checks": ["A threshold is the least energy that an electron has to bring for the parts at rest, with no barrier or resonance calculated, and a negative one means that the step gives out energy. Single points in PySCF, in a triple-zeta basis with diffuse functions (quadruple zeta for CCSD(T)), on ωB97X-D3(BJ) structures, with a shared spin–orbit shift and, unless the value is vertical, zero-point energy. A member may never have been made. Each ion has the lowest form that any start reached. Other isomers weren't searched for, and may lie lower. Thresholds of attachment aren't checked against measurements."], "members": [{"member": "e⁻ + RuBr → Ru⁻ + Br", "note": "One determinant may give only part of the spin–orbit lowering of the free Ru⁻, so thresholds that produce it may be too high.", "ωB97M-V": 2.45, "PBE0-D3(BJ)": 2.47, "r²SCAN-D4": 2.47, "B2GP-PLYP-D3(BJ)": 2.38, "CCSD(T)": 2.15}, {"member": "e⁻ + RuBr2 → RuBr⁻ + Br", "ωB97M-V": 1.82, "PBE0-D3(BJ)": 2.03, "r²SCAN-D4": 2.09, "B2GP-PLYP-D3(BJ)": 1.89, "CCSD(T)": 1.82}, {"member": "e⁻ + RuBr3 → RuBr2⁻ + Br", "ωB97M-V": -1.13, "PBE0-D3(BJ)": -0.57, "r²SCAN-D4": -0.19, "B2GP-PLYP-D3(BJ)": -0.7, "CCSD(T)": -0.85}, {"member": "e⁻ + RuBr4 → RuBr3⁻ + Br", "note": "CCSD(T) is unsure, since its triples move it by 0.88 eV for this value.", "ωB97M-V": -2.07, "PBE0-D3(BJ)": -1.6, "r²SCAN-D4": -1.21, "B2GP-PLYP-D3(BJ)": -1.23, "CCSD(T)": -1.82}], "agreement": {"margin": 0.05, "all methods": {"on_each_member's_sign": {"agree": 4, "disagree": 0}, "on_each_pair's_order": {"agree": 6, "disagree": 0}}, "PBE0-D3(BJ) against ωB97M-V": {"on_each_member's_sign": {"agree": 4, "disagree": 0}, "on_each_pair's_order": {"agree": 6, "disagree": 0}, "mean_difference": 0.315, "mean_absolute_difference_as_percent_of_the_mean_size": 16.9, "mean_absolute_difference_in_changes_between_members_as_percent_of_their_mean_size": 11.4}, "r²SCAN-D4 against ωB97M-V": {"on_each_member's_sign": {"agree": 4, "disagree": 0}, "on_each_pair's_order": {"agree": 6, "disagree": 0}, "mean_difference": 0.522, "mean_absolute_difference_as_percent_of_the_mean_size": 28.0, "mean_absolute_difference_in_changes_between_members_as_percent_of_their_mean_size": 20.3}, "B2GP-PLYP-D3(BJ) against ωB97M-V": {"on_each_member's_sign": {"agree": 4, "disagree": 0}, "on_each_pair's_order": {"agree": 6, "disagree": 0}, "mean_difference": 0.317, "mean_absolute_difference_as_percent_of_the_mean_size": 18.9, "mean_absolute_difference_in_changes_between_members_as_percent_of_their_mean_size": 18.7}, "CCSD(T) against ωB97M-V": {"on_each_member's_sign": {"agree": 4, "disagree": 0}, "on_each_pair's_order": {"agree": 6, "disagree": 0}, "mean_difference": 0.0575, "mean_absolute_difference_as_percent_of_the_mean_size": 11.1, "mean_absolute_difference_in_changes_between_members_as_percent_of_their_mean_size": 12.1}}}]}